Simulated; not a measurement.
{"material": "amorphous SiO₂/largely crystalline HfO₂ with an oxide layer of 75% Ho and 25% Ba", "family": "dipole layers between amorphous silica and largely crystalline hafnia", "design": {"dopant": "Ba", "codopant": "Ho", "share": 75}, "added_cations_1e14_per_cm2": {"Ba": 1.81, "Ho": 5.44}, "method": "Learned potentials made this structure. NEP89 quenched the two films, and PET-MAD relaxed them, and then, with every mass set to 25 u, melted the middle of the stack at 5000 K, held it at 3200 K for 4.5 ps, cooled it to 1400 K in 9 ps and then to 100 K, and relaxed it. r²SCAN in our DFT code at 500 eV (PAW, Γ point, dipole correction) then relaxed it for up to 12 steps, towards 0.12 eV/Å. Atoms tagged 0 stayed where the potentials put them, and those tagged 2 moved as one body. The undoped stacks' and crystalline oxides' values were calculated beforehand in our DFT code, with the same PAW files. A threshold shift is the vacuum step of a blank, which is the same stack with a layer of HfO₂, less this stack's. The learned potential is poor for open 4f shells, so it melted Y in place of Ho, and only the DFT relaxation tells the two apart. There Ho is trivalent, with its 4f electrons held in the core, so their levels are left out of the gap.", "check_against_measurements": "This method missed its check: for six elements, differences between mean shifts were 0.32 V off, where 0.25 was allowed and predicting no change gives 0.44. That supports a large change's direction, and not its size. The other quantities are unchecked. No measured shift was compared for Ba. No measured shift was compared for Ho.", "limits": "There is no silicon channel, gate metal or fixed charge, and the layer was put at the interface by hand. The potentials have no explicit long-range electrostatics. PET-MAD's energies favour large dipoles more than r²SCAN's do, so it probably exaggerates differences between layers. The slab's free faces can set its gap. The melt's height is fixed by an assumed volume for each oxide, which the added thickness mostly repeats.", "note": "This is one small glass. Its step scatters from glass to glass by 0.6 to 1.2 V, depending on the layer, so only the mean of many is a prediction. A state's shares are as our DFT code divides it among the atoms, and another division would give other shares.", "caution": "Some of these results are doubtful; see the notes after them.", "zero_of_the_shifts": "The blank only adds HfO₂ to HfO₂, which should shift nothing, yet its vacuum step lies 0.26 ± 0.05 V from that of the stack with no layer, for an unknown cause. So the zero of these shifts is unsure by about that much, and those from the blank were mostly more negative than the measured ones.", "threshold_shift_of_all_cells_V": {"mean": -0.553, "standard_error": 0.078, "cells": 128, "mean_from_the_stack_with_no_layer": -0.289}, "r2SCAN": {"vacuum_step_hafnia_less_silica_eV": -1.574, "slab_gap_eV": 4.269, "highest_filled_state_shares": {"O": 0.94, "Si": 0.01, "Hf": 0.01, "Ho": 0.04, "Ba": 0.01}, "lowest_empty_state_shares": {"O": 0.4, "Si": 0.0, "Hf": 0.59, "Ho": 0.0, "Ba": 0.0}, "threshold_shift_V": -0.122, "largest_force_left_eV_per_angstrom": 0.095, "dopants": {"Ba": {"effective_coordination_number": 5.64, "oxygen_bond_angstrom": 2.745, "share_of_its_oxygens_on_Si": 0.33, "share_of_its_oxygens_on_Hf": 0.58}, "Ho": {"effective_coordination_number": 5.5, "oxygen_bond_angstrom": 2.253, "share_of_its_oxygens_on_Si": 0.46, "share_of_its_oxygens_on_Hf": 0.58}}, "Si_O_Si_bridges": 42, "oxygens_on_one_Si": 12, "O_O_bonds": 0}, "structure_from_the_learned_potentials": {"cell_angstrom": [10.5, 10.5, 29.0], "elements": "O O O O O Si Si O O O O O O O Si O O Si O O O Si Si Si Si O O Si O O O Si O Si O O O O O O O Si O O O Si O Si O O Si Si O O Si O Si O O Si Si O O O Si O Si O O Si O Si O O O O Hf Hf O Hf Hf O O O O O O O O Hf O O Hf Hf O Hf O Hf Hf O O O Hf O Hf Hf O Hf O Hf O O O O Hf O Hf Hf O Hf O Hf O Hf O O O O O O O O O O O O O O O Hf Hf Hf O O O O Ho O Ba O Ba O O O O O Ho O Ho Ho Ho O Ho", "tags": "0001000011000001111000010111010011111001001001101011111011010011100111102112122122111112222121222111112112221121221212221112111222121122212121121111111111111111111", "positions_angstrom": [[8.595, 2.858, 5.12], [7.49, 2.323, 7.43], [4.572, 2.184, 7.715], [5.312, 6.352, 11.274], [8.938, 7.068, 8.372], [7.246, 3.088, 6.021], [4.482, 1.883, 6.125], [7.182, 4.684, 6.304], [6.666, 3.704, 11.495], [5.488, 10.297, 8.516], [0.291, 10.341, 7.785], [3.583, 8.041, 5.668], [9.866, 8.601, 6.078], [5.073, 6.066, 6.232], [10.054, 2.414, 5.722], [8.885, 4.334, 12.462], [2.802, 6.579, 11.68], [4.931, 1.273, 9.007], [3.583, 0.602, 9.72], [5.875, 2.416, 5.441], [7.478, 7.368, 6.27], [3.532, 6.531, 6.272], [8.811, 2.454, 8.352], [5.617, 7.967, 11.073], [6.568, 6.095, 6.807], [8.651, 3.564, 9.58], [1.244, 8.414, 11.197], [3.533, 3.009, 13.124], [2.935, 6.519, 7.793], [3.487, 4.856, 9.813], [10.207, 0.818, 5.384], [3.209, 9.513, 6.256], [2.084, 2.471, 12.602], [10.491, 9.403, 11.537], [0.713, 0.313, 11.862], [4.754, 2.064, 12.609], [9.018, 1.141, 9.244], [2.65, 5.409, 5.459], [6.499, 6.269, 8.428], [5.849, 1.893, 10.128], [4.184, 0.282, 5.88], [2.167, 3.931, 6.0], [1.18, 6.001, 9.639], [8.343, 9.506, 7.897], [10.048, 2.59, 7.332], [7.681, 6.808, 9.404], [3.873, 4.443, 12.472], [9.527, 10.202, 8.794], [8.119, 5.828, 10.618], [0.786, 3.398, 5.296], [3.932, 5.5, 11.257], [1.102, 1.278, 13.105], [9.704, 9.381, 10.139], [4.357, 8.47, 10.148], [1.296, 6.776, 11.093], [2.064, 4.099, 7.634], [4.085, 9.652, 9.109], [1.883, 0.478, 14.324], [1.741, 9.798, 5.66], [8.154, 4.214, 11.033], [8.673, 8.107, 7.102], [3.147, 9.31, 7.858], [0.282, 6.297, 12.19], [5.838, 8.774, 12.422], [7.367, 10.363, 16.689], [3.262, 2.797, 5.595], [2.335, 5.307, 8.705], [7.024, 8.05, 10.215], [7.178, 1.207, 12.423], [6.138, 2.171, 11.708], [9.462, 8.905, 12.706], [0.245, 10.005, 6.194], [3.995, 2.646, 23.813], [5.086, 2.605, 20.19], [4.711, 1.164, 17.953], [1.553, 2.645, 23.874], [8.882, 0.832, 19.698], [2.703, 4.395, 23.448], [9.203, 7.894, 21.859], [0.241, 0.738, 15.695], [0.114, 6.144, 22.349], [9.244, 9.65, 23.81], [10.238, 7.54, 18.042], [4.94, 7.927, 18.109], [4.89, 4.345, 18.303], [8.684, 10.437, 15.692], [2.363, 4.313, 17.769], [9.243, 2.649, 23.812], [6.802, 2.647, 23.867], [2.702, 0.894, 23.447], [6.483, 0.897, 22.048], [10.447, 6.123, 20.234], [7.949, 4.396, 23.441], [3.938, 0.768, 19.713], [1.553, 9.643, 23.872], [0.116, 2.646, 22.343], [9.205, 0.903, 21.856], [1.162, 5.952, 18.533], [3.585, 4.084, 19.736], [5.235, 9.556, 20.23], [2.758, 9.658, 19.609], [7.969, 9.425, 19.824], [2.702, 7.893, 23.449], [3.5, 3.035, 14.766], [3.6, 7.74, 19.656], [5.364, 6.147, 22.339], [6.478, 4.397, 22.05], [7.949, 7.896, 23.441], [2.606, 5.887, 19.968], [6.29, 2.743, 18.284], [3.955, 0.897, 21.862], [1.967, 0.932, 17.069], [6.802, 6.147, 23.865], [3.996, 9.649, 23.819], [9.394, 7.897, 19.83], [3.954, 7.901, 21.862], [0.872, 2.559, 18.201], [7.952, 0.897, 23.439], [1.231, 0.896, 22.058], [0.118, 9.644, 22.343], [2.532, 2.349, 19.568], [8.819, 4.318, 19.602], [5.242, 6.56, 20.245], [5.365, 2.646, 22.34], [7.689, 4.161, 17.994], [10.274, 2.601, 20.055], [10.33, 4.412, 18.272], [1.229, 4.397, 22.062], [1.555, 6.144, 23.88], [3.998, 6.147, 23.816], [7.88, 6.594, 19.503], [6.803, 9.647, 23.867], [7.43, 7.879, 14.623], [10.49, 9.614, 20.189], [9.2, 4.402, 21.857], [3.951, 4.401, 21.859], [9.244, 6.146, 23.821], [7.755, 2.529, 19.893], [1.231, 7.891, 22.06], [6.467, 8.059, 19.378], [5.364, 9.648, 22.344], [4.177, 4.273, 16.346], [6.141, 10.421, 15.618], [6.48, 7.898, 22.05], [3.769, 9.149, 15.494], [5.775, 3.081, 16.282], [8.863, 6.567, 12.972], [7.468, 0.961, 17.883], [2.047, 7.923, 14.239], [9.676, 6.229, 14.929], [8.661, 3.705, 15.125], [10.229, 1.63, 13.901], [0.055, 2.616, 16.368], [10.19, 0.759, 18.163], [2.3, 7.534, 18.059], [4.486, 5.999, 15.609], [5.463, 7.961, 15.924], [7.318, 8.809, 17.329], [3.903, 0.743, 15.837], [1.194, 9.49, 18.11], [7.405, 9.861, 13.503], [0.49, 9.187, 15.986], [9.151, 7.936, 16.061]]}, "structure_after_r2SCAN": {"cell_angstrom": [10.5, 10.5, 29.0], "elements": "O O O O O Si Si O O O O O O O Si O O Si O O O Si Si Si Si O O Si O O O Si O Si O O O O O O O Si O O O Si O Si O O Si Si O O Si O Si O O Si Si O O O Si O Si O O Si O Si O O O O Hf Hf O Hf Hf O O O O O O O O Hf O O Hf Hf O Hf O Hf Hf O O O Hf O Hf Hf O Hf O Hf O O O O Hf O Hf Hf O Hf O Hf O Hf O O O O O O O O O O O O O O O Hf Hf Hf O O O O Ho O Ba O Ba O O O O O Ho O Ho Ho Ho O Ho", "tags": "0001000011000001111000010111010011111001001001101011111011010011100111102112122122111112222121222111112112221121221212221112111222121122212121121111111111111111111", "positions_angstrom": [[8.595, 2.858, 5.12], [7.49, 2.323, 7.43], [4.572, 2.184, 7.715], [5.453, 6.291, 11.177], [8.938, 7.068, 8.372], [7.246, 3.088, 6.021], [4.482, 1.883, 6.125], [7.182, 4.684, 6.304], [6.835, 3.607, 11.49], [5.526, 10.256, 8.42], [0.291, 10.341, 7.785], [3.583, 8.041, 5.668], [9.866, 8.601, 6.078], [5.073, 6.066, 6.232], [10.054, 2.414, 5.722], [9.148, 4.257, 12.28], [2.995, 6.542, 11.586], [5.025, 1.238, 8.944], [3.721, 0.582, 9.74], [5.875, 2.416, 5.441], [7.478, 7.368, 6.27], [3.532, 6.531, 6.272], [8.811, 2.454, 8.352], [5.677, 7.927, 11.056], [6.568, 6.095, 6.807], [8.713, 3.611, 9.495], [1.367, 8.309, 10.857], [3.709, 2.861, 12.869], [2.935, 6.519, 7.793], [3.567, 4.833, 9.715], [10.207, 0.818, 5.384], [3.209, 9.513, 6.256], [2.254, 2.41, 12.301], [10.692, 9.303, 11.353], [0.971, 0.211, 11.496], [4.921, 1.9, 12.386], [9.018, 1.143, 9.253], [2.65, 5.409, 5.459], [6.499, 6.269, 8.428], [6.05, 1.877, 9.963], [4.184, 0.282, 5.88], [2.167, 3.931, 6.0], [1.182, 5.873, 9.672], [8.343, 9.506, 7.897], [10.048, 2.59, 7.332], [7.693, 6.801, 9.397], [4.056, 4.337, 12.314], [9.527, 10.202, 8.794], [8.164, 5.812, 10.6], [0.786, 3.398, 5.296], [4.085, 5.434, 11.136], [1.353, 1.136, 12.761], [9.697, 9.33, 10.097], [4.445, 8.446, 10.109], [1.474, 6.719, 11.043], [2.064, 4.099, 7.634], [4.141, 9.63, 9.079], [2.202, 0.355, 13.936], [1.741, 9.798, 5.66], [8.265, 4.183, 10.956], [8.673, 8.107, 7.102], [3.147, 9.31, 7.858], [0.614, 6.284, 12.272], [5.876, 8.677, 12.442], [7.674, 10.046, 16.252], [3.262, 2.797, 5.595], [2.335, 5.307, 8.705], [7.096, 8.061, 10.224], [7.37, 1.048, 12.211], [6.332, 2.049, 11.556], [9.748, 8.781, 12.573], [0.245, 10.005, 6.194], [4.478, 2.244, 23.295], [5.556, 2.213, 19.681], [5.107, 0.872, 17.412], [2.037, 2.243, 23.356], [9.314, 0.487, 19.2], [3.186, 3.993, 22.93], [9.686, 7.492, 21.341], [0.555, 0.416, 15.294], [0.597, 5.742, 21.831], [9.727, 9.248, 23.291], [10.689, 7.182, 17.545], [5.385, 7.49, 17.601], [5.334, 4.015, 17.867], [8.983, 10.128, 15.255], [2.807, 3.935, 17.322], [9.726, 2.247, 23.294], [7.285, 2.245, 23.348], [3.185, 0.492, 22.929], [6.966, 0.495, 21.53], [10.908, 5.754, 19.737], [8.432, 3.994, 22.922], [4.403, 0.388, 19.18], [2.036, 9.241, 23.354], [0.599, 2.244, 21.825], [9.688, 0.501, 21.338], [1.602, 5.568, 18.057], [4.024, 3.704, 19.271], [5.714, 9.163, 19.701], [3.246, 9.268, 19.064], [8.448, 9.037, 19.3], [3.185, 7.491, 22.931], [3.707, 2.813, 14.501], [4.055, 7.347, 19.133], [5.847, 5.745, 21.821], [6.962, 3.995, 21.531], [8.432, 7.494, 22.923], [3.053, 5.517, 19.48], [6.72, 2.422, 17.802], [4.438, 0.495, 21.344], [2.367, 0.558, 16.666], [7.286, 5.745, 23.347], [4.479, 9.247, 23.301], [9.869, 7.539, 19.332], [4.437, 7.499, 21.344], [1.33, 2.172, 17.753], [8.435, 0.495, 22.921], [1.714, 0.494, 21.54], [0.601, 9.242, 21.824], [3.0, 1.963, 19.114], [9.245, 4.022, 19.104], [5.706, 6.165, 19.735], [5.848, 2.244, 21.822], [8.117, 3.844, 17.502], [10.749, 2.157, 19.572], [10.773, 4.037, 17.827], [1.712, 3.995, 21.544], [2.038, 5.742, 23.362], [4.481, 5.745, 23.298], [8.36, 6.195, 19.011], [7.286, 9.245, 23.349], [7.773, 7.61, 14.225], [10.994, 9.215, 19.67], [9.683, 4.0, 21.339], [4.434, 3.999, 21.341], [9.727, 5.744, 23.302], [8.219, 2.21, 19.391], [1.714, 7.489, 21.542], [6.923, 7.662, 18.865], [5.847, 9.246, 21.825], [4.616, 3.98, 15.931], [6.445, 10.111, 15.185], [6.963, 7.496, 21.532], [4.006, 8.81, 15.202], [6.243, 2.852, 15.789], [9.11, 6.425, 12.823], [7.832, 0.624, 17.444], [2.361, 7.072, 14.299], [9.987, 5.964, 14.729], [9.021, 3.447, 14.845], [10.452, 1.362, 13.553], [0.51, 2.296, 15.949], [10.568, 0.362, 17.631], [2.732, 7.141, 17.529], [4.784, 5.733, 15.177], [5.782, 7.698, 15.418], [7.643, 8.496, 16.87], [4.167, 0.382, 15.338], [1.647, 9.125, 17.617], [7.7, 9.675, 13.189], [0.85, 8.874, 15.542], [9.501, 7.732, 15.708]]}, "notes_on_the_results": {"known_limit": "Where our DFT code holds a lanthanide's 4f shell in the core, it uses pslibrary's PAW files with an added f projector. That projector was set by agreement with VASP, so a repeat in VASP isn't wholly independent. "}, "run_times": ["melt and quench of 2 cells with the learned potential PET-MAD, 64 runs (163 atoms): 2,783 to 5,676 s each on 4 vCPUs (AMD EPYC, Intel Xeon).", "r²SCAN relaxation in our DFT code, 128 runs (163 atoms): 131 to 1,271 s each on 16 vCPUs (AMD EPYC, Intel Xeon).", "HSE06 single point in our DFT code, 4 runs (163 atoms): 660 to 1,453 s each on 16 vCPUs (Intel Xeon)."]}